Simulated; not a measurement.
{"property": "charge levels of a point defect", "host": "zinc-blende BAs", "formula": "BAs", "space_group": "F-43m", "defect": "As on a site of B", "symbol": "As_B", "method": "The defects' values and the gaps are calculated by DFT, and not measured. The main ones are the hybrid HSE06's, with r²SCAN's beside them where those were obtained. The program is the DFT code, a plane-wave PAW code, at 420 eV, with one mean-value k-point in each supercell. In every functional the cell is held at r²SCAN's lattice, and the host's sites and the distances between them are r²SCAN's. At each charge r²SCAN relaxed many starts in the small cell (sites, bonds made or broken, spins and random moves), and the best of those in the main cell. HSE06 then relaxed the best few at the charges that might be stable, with further starts where a carrier might settle on one atom. In the main cell the lowest states' energies add r²SCAN's change from that k-point to a 2×2×2 mesh. Charged cells have Kumagai and Oba's correction (Phys. Rev. B 89, 195205), by our own code, with the static permittivity. Band edges are the perfect crystal's in the same functional, a hybrid's from a coarse mesh plus r²SCAN's change to a fine one, and they aren't shifted to the measured gap. As a check of the size, r²SCAN's lowest structures were relaxed again in the large cell. There is no spin–orbit coupling, dispersion term or vibrational energy. Each run's spin is collinear and fixed. Open shells with no net spin were tried only on dangling bonds in a covalent crystal, or where some moments had turned over by themselves. Holes on separate anions were mostly tried only with parallel spins, so their net spin is undecided.", "known_error": "Against 60 measured levels of pairs, most of them in Si and none a deep one in an oxide, this method's HSE06 missed by 0.09 eV on average and by at most 0.42, so close levels or spins may be in the wrong order, and 14 of the 60 came out metastable or at or beyond a band's edge. Against 18 measured binding energies HSE06 missed by 0.21 eV on average and by at most 0.74, nearly always binding too strongly. Other functionals' values weren't checked against measurements. Levels in wide-gap oxides and nitrides are probably less sure, since they move with the share of exact exchange. The large cell moved about 95% of r²SCAN's levels and bindings by 0.09 eV or less, though it tends to move a layered host's further. Searching 61 defects again, with three times the random moves, found a lower state in HSE06 for 5 of them, by 0.2 to 0.5 eV, and at 7 of 183 stable charges.", "definitions": "Each charge has the lowest sites, shape and spin that were found for it, so a level may join states on unlike sites. Levels are thermodynamic. Stable charges, structures and unlabelled values are HSE06's. A level at or just beyond an edge is of a localised state, and may lie inside the real gap, above all where HSE06's is too narrow. Another functional's values are for the same charges, from its own valence band, and may lie outside its own gap. They're left out where no such state was obtained in it, or its lowest isn't counted. A state isn't counted if a carrier has over 30% of its weight spread on the far half of the atoms, so shallow, hydrogen-like levels are missing, and such a donor or acceptor shows as charged across the gap. Nor is one in which the host breaks down at an extreme charge, by joining its anions with more holes than the parts bring or by further atoms leaving their sites, though most that have a milder charge's shape do count, as do most pairs with v_O at +2. Such states weren't searched in full. A state's energy is its cell's less the perfect cell's, with its electrons exchanged at the valence band's top and no reservoir for its atoms. Its nearest atoms are in Å from its middle. An atom's moment is the spin in its share of the cell, which can be a neighbour's dangling bond's. A small v is a vacancy.", "notes_with_values_in_HSE06_unless_they_name_another_method": [], "band_gap_eV": {"HSE06": 1.83, "r2SCAN": 1.38}, "stable_charges_in_HSE06": [2, 1, 0], "charge_transition_levels": [{"transition": "(+2/+1)", "above_valence_band_eV": {"HSE06": 0.83, "r2SCAN": 0.47, "r2SCAN_in_the_large_cell": 0.46}, "below_conduction_band_in_HSE06_eV": 1.0}, {"transition": "(+1/0)", "above_valence_band_eV": {"HSE06": 1.3, "r2SCAN": 0.94, "r2SCAN_in_the_large_cell": 0.91}, "below_conduction_band_in_HSE06_eV": 0.53}], "states": [{"method": "HSE06, with r²SCAN's change to the finer mesh in its energy", "charge": 2, "stable_for_fermi_levels_eV": [0.0, 0.83], "net_spin_μB": 0, "structure": "One As lies on a 4-fold site of B, with 4 As at 2.35 Å.", "energy_eV": {"HSE06": -4699.19}, "of_which_Kumagai_Oba_correction_eV": 0.726, "nearest_atoms": ["As 0.00 0.00 0.00", "As 1.36 1.36 1.35", "As -1.35 1.36 -1.36", "As 1.36 -1.35 -1.36", "As -1.36 -1.36 1.36"]}, {"method": "HSE06, with r²SCAN's change to the finer mesh in its energy", "charge": 1, "stable_for_fermi_levels_eV": [0.83, 1.3], "net_spin_μB": 1, "structure": "One As lies on a 4-fold site of B, with 4 As at 2.38 to 2.40 Å. Its largest moments, in μB, are 0.13 on As, 0.13 on As and 0.13 on As.", "energy_eV": {"HSE06": -4698.359}, "of_which_Kumagai_Oba_correction_eV": 0.225, "nearest_atoms": ["As 0.00 0.00 0.00", "As -1.37 -1.37 1.37", "As 1.37 -1.41 -1.37", "As -1.41 1.37 -1.37", "As 1.37 1.37 1.41"]}, {"method": "HSE06, with r²SCAN's change to the finer mesh in its energy", "charge": 0, "stable_for_fermi_levels_eV": [1.3, 1.83], "net_spin_μB": 0, "structure": "One As lies on a 4-fold site of B, with 4 As at 2.40 to 2.43 Å.", "energy_eV": {"HSE06": -4697.062}, "of_which_Kumagai_Oba_correction_eV": 0, "nearest_atoms": ["As 0.00 0.00 0.00", "As -1.39 -1.39 1.39", "As 1.36 -1.49 -1.36", "As -1.49 1.36 -1.36", "As 1.36 1.36 1.50"]}], "search": {"charges_tried": [-2, -1, 0, 1, 2, 3, 4], "r2SCAN_relaxations_in_the_small_cell": 288, "r2SCAN_relaxations_in_the_main_cell": 9, "HSE06_relaxations": 5}, "host_crystal": {"lattice": "relaxed in r²SCAN", "primitive_cell_Å": ["2.3919 -2.3919 0.0000", "-2.3919 0.0000 -2.3919", "2.3919 2.3919 0.0000"], "atoms_Å": ["B 0.0000 0.0000 0.0000", "As 1.1960 -1.1960 -1.1960"], "static_permittivity_in_r2SCAN_xx_yy_zz": [9.4, 9.4, 9.4], "supercells": {"small": {"atoms": 64, "nearest_image_Å": 9.6}, "main": {"atoms": 216, "nearest_image_Å": 14.4, "matrix": [[-3, 0, 3], [-3, 0, -3], [-3, -6, -3]], "k_point": [0.23, -0.23, -0.25]}, "large": {"atoms": 512, "nearest_image_Å": 19.1}}}, "run_times": ["search of many r²SCAN relaxations, four at a time, in the small cell, 7 runs (64 atoms): 238 to 922 s each on 16 vCPUs (AMD EPYC).", "r²SCAN relaxation, in the main cell, 7 runs: 4 to 6 s each on one H100.", "HSE06 band edges, in the primitive cell (2 atoms): 8 s on 32 vCPUs (AMD EPYC).", "r²SCAN band edges, in the primitive cell, 2 runs (2 atoms): 6 to 22 s each on 32 vCPUs (AMD EPYC).", "HSE06 relaxation, in the main cell, 6 runs: 8 to 24 s each on one H100.", "r²SCAN relaxation, in the main cell, 3 runs: 152 to 249 s each on 16 vCPUs (AMD EPYC).", "r²SCAN single point, in the main cell on 2×2×2 k-points, 11 runs: 6 to 11 s each on one H100.", "r²SCAN single point, in the main cell, 5 runs: 4 to 5 s each on one H100.", "r²SCAN relaxation, in the large cell, 6 runs: 9 to 21 s each on one H100."]}